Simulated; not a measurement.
{"formula": "RhPdAuBi", "space_group": "F-43m", "property": "optical response and colour of a metal", "method": {"name": "r²SCAN", "program": "dft", "known_error": "In our tests on 21 metals, its reflectance near 633 nm missed the measured one by 4 percentage points in the median, but by 19 to 28 in copper, TiN and AuAl₂, and in an earlier test by 38 in VN."}, "notes": ["The spectrum is that of independent particles, without local fields or spin–orbit coupling. The free electrons' damping isn't calculated, but taken as 0.1 eV. The transitions between bands are smeared by 0.1 eV, and their lifetimes, which would smooth peaks and dips, are left out.", "A reflectance is a flat surface's at normal incidence, and the colour is that of its mirror reflection in daylight. They and ε are means over polarisations. The film is free-standing and has that mean ε, and the sunlight is AM1.5G. The sphere is far smaller than the wavelength, and a value for a range is a mean over photon energy.", "r²SCAN puts the filled d bands of Au too high, so any transitions from them begin too low, in a true metal by some tenths of an eV.", "The lowest plasmon is taken as the first energy at which ε₁ rises through zero with an ε₂ under 2, or under 5 if that zero is sharp. The strongest peak of energy loss can lie far higher. Over 8 eV ε₁ often grazes zero, so the plasmon can be many eV wide, and another zero could have counted. Its energy hasn't been tested against measurement."], "structure": {"cell": {"a": 6.57}, "sites": [["Rh", "4a", 0, 0, 0], ["Pd", "4b", 0.5, 0.5, 0.5], ["Au", "4c", 0.25, 0.25, 0.25], ["Bi", "4d", 0.75, 0.75, 0.75]], "relaxed_in": "r²SCAN", "starting_structure": "a calculated one from the Alexandria database"}, "values": {"unscreened_plasma_energy_of_free_electrons_eV": 4.87, "lowest_plasmon_eV": 16.97, "interband_onset_eV": null, "reflectance_percent": {"450 nm": 48, "550 nm": 51, "633 nm": 56, "650 nm": 56}, "permittivity_at_633_nm": {"ε1": -2.9, "ε2": 19}, "interband_ε2": {"0.5 eV": 85, "0.75 eV": 34, "1 eV": 39, "1.25 eV": 21, "1.5 eV": 22, "2 eV": 18, "3 eV": 13, "5 eV": 8.7}, "plasmonic_quality_−ε1/ε2_at_633_nm": 0.15, "colour_CIELAB": {"L*": 77, "a*": 0, "b*": 4, "C*": 4}, "sunlight_absorbed_by_an_opaque_piece_percent": 40, "daylight_through_a_10_nm_film_percent": 26, "absorption_of_a_small_sphere_in_water_um2_per_um3": {"400 to 700 nm": 16, "700 to 1350 nm": 5.6}, "mean_interband_ε2_from_800_to_2500_nm": 34}, "ground_state": {"method": "r²SCAN", "program": "dft", "energy_above_hull_meV_per_atom": 118, "magnetic_order": "none"}, "notes_on_the_results": {"notes": ["The mean ε₁ first rises through zero at 2.83 eV, but with an ε₂ of 14 that is too damped to count as a plasmon. The lowest zero that is sharp, or has little loss, is the plasmon at 16.97 eV.", "The mean ε₂ of the transitions between bands is already over 1 at 0.3 eV, the lowest energy that is looked at, so no onset is given. A clear window, in which it stays under 1 just above the plasmon, is looked for only where the plasmon lies under 5 eV.", "The absorption of a small sphere of it in water has no strong, clear peak between 0.5 and 5 eV, but rises to 58 μm² per μm³ by 5 eV. The sphere's plasmon needs ε₁ near −3.5 and a small ε₂."]}, "run_times": {"this_property": ["r²SCAN single point with independent-particle optics (4 atoms, 1,024 k-points, 68 bands, k·p interpolation between the k-points): 21 s on 4 vCPUs (AMD EPYC)."]}}